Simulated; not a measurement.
{"series": "Ga at charge 0 in amorphous films", "what_changes": "the film", "about": "These values are gathered from the members' own records, and the series may have further members that aren't given here. A pair of members is compared in the methods that have both. The methods disagree on it if two put it in opposite orders, each by more than any stated margin, and it's otherwise too close to tell if one is within that margin. Signs are counted likewise. A percentage is null where the mean size is within the margin. Agreement between methods doesn't show that they're right.", "quantities": [{"quantity": "the barrier to moving 10 Å from the lowest site, in eV", "methods_and_checks": ["Plane-wave PAW DFT, at Γ, as means over one to four periodic amorphous cells. The cells were quenched by a learned potential, or built by bond switching with an assumed chemistry and annealed by one, and then relaxed by DFT. r²SCAN found the structures. The other methods are single points at its lowest sites and its one or two highest tops, and may themselves prefer others. DD-PBE0 is PBE0 with 1/ε∞ of exact exchange. The guest is one added atom, and a charge is the whole cell's. The barriers missed their check, as singly charged ions' barriers in SiO₂ and As₂Se₃ were about a quarter too low, and most other films and charges are unchecked. Cells scatter by about 20%, and barriers over 2.8 eV are usually too high, as lower chains are missed."], "members": [{"member": "amorphous Si₄O₅N₂", "note": "r²SCAN's cells give 2.50 and 3.58. Some have doubts on their state or path.", "r²SCAN": 3.04, "r²SCAN+rVV10": 3.02, "PBEsol": 2.71, "HSE06": 3.06, "DD-PBE0": 3.31}, {"member": "hydrogenated amorphous carbon (a-C:H) with 36% H", "note": "Some have doubts on their state or path.", "r²SCAN": 2.48, "r²SCAN+rVV10": 2.45, "PBEsol": 2.15, "HSE06": 2.62}, {"member": "hydrogenated amorphous silicon carbide (SiC:H) with 42% H", "note": "r²SCAN's cells give 1.69, 2.31 and 2.31. Some have doubts on their state or path.", "r²SCAN": 2.11, "r²SCAN+rVV10": 2.08, "PBEsol": 1.95, "HSE06": 2.15, "DD-PBE0": 2.14}, {"member": "hydrogenated amorphous silicon carbonitride (SiCN:H) with 21% H", "note": "r²SCAN's cells give 2.69 and 3.29. Some have doubts on their state or path.", "r²SCAN+rVV10": 2.94, "PBEsol": 2.45, "HSE06": 3.01}, {"member": "hydrogenated amorphous silicon carbonitride (SiCN:H) with 39% H", "note": "r²SCAN's cells give 1.60, 1.69, 1.49 and 2.25. Some have doubts on their state or path.", "r²SCAN": 1.76, "r²SCAN+rVV10": 1.74, "PBEsol": 1.5, "HSE06": 1.76, "DD-PBE0": 1.82}]}]}